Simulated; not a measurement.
{"formula": "IrPdAl2", "space_group": "P4/mmm", "property": "orbital make-up of the electronic states", "method": {"name": "r²SCAN, with Löwdin's projections of the states", "program": "our DFT code", "known_error": "In our tests on 61 crystals, our DFT code and VASP agreed within 0.05 eV on a centre and 1 point on a share nine times in ten, but another choice of orbitals often changes a share by 10 to 60% of itself, and typically moves a centre by 0.1 eV, or by 0.3 for an early metal's d and 0.7 for a metal's p."}, "notes": ["Our DFT code projects the states on free atoms' orbitals, made orthogonal by Löwdin's method, and our own script averages over energy, so counts and shares are approximate.", "A shell's centre is the mean energy of the middle 80% of its filled states, over all its element's atoms, and its marks are the means around their 10% and 90% points. Its count includes its share of the bonds, so a formally empty shell has one too.", "Energies are from the Fermi level, and states are counted down to −12 eV, or −17 for Al 3p. A shell may have gaps between its marks, so its centre is a mean and needn't be a level. Weight in a distant band can pull a mark far out, and the centre too.", "Densities of states are of both spins, and are converged to about 5%, except beside narrow peaks and in dips. Those at the Fermi level are averaged over about 0.1 eV, so beside a steep edge they take in its tail.", "The rest of the states lies in shells that aren't named, such as most elements' outer s, or in no orbital, as between the atoms. Most metals' empty p shells aren't projected on, so their neighbours' counts and shares take in part of that weight.", "These states are calculated without spin–orbit coupling, which would split Ir 5d."], "structure": {"cell": {"a": 4.336, "c": 2.938}, "sites": [["Ir", "1a", 0, 0, 0], ["Pd", "1c", 0.5, 0.5, 0], ["Al", "2e", 0, 0.5, 0.5]], "relaxed_in": "r²SCAN", "starting_structure": "a calculated one from the Alexandria database"}, "values": {"filled_shells": {"Ir 5d": {"electrons_per_atom": 8.2, "centre_eV": -3.7, "lower_mark_eV": -6.4, "upper_mark_eV": -1.7}, "Pd 4d": {"electrons_per_atom": 9.4, "centre_eV": -4.46, "lower_mark_eV": -6.5, "upper_mark_eV": -2.5}, "Al 3p": {"electrons_per_atom": 2.1, "centre_eV": -5.06, "lower_mark_eV": -8.8, "upper_mark_eV": -1.4}}, "states_at_the_fermi_level_per_eV_per_atom": 0.3, "mean_states_per_eV_per_atom_in_ranges_from_the_fermi_level": {"−1.5 to 0 eV": 0.26, "−0.3 to 0 eV": 0.3, "0 to 0.3 eV": 0.37, "0 to 1.5 eV": 0.33}, "shares_at_the_fermi_level_percent": {"Al 3p": 34, "Ir 5d": 34, "Pd 4d": 17, "the rest": 15}, "states_at_the_fermi_level_per_eV_per_atom_of_its_element": {"Ir 5d": 0.41, "Pd 4d": 0.2, "Al 3p": 0.21}}, "ground_state": {"method": "r²SCAN", "program": "our DFT code", "energy_above_hull_meV_per_atom": 50, "magnetic_order": "none"}, "notes_on_the_results": {"notes": ["Within 1.5 eV of the Fermi level the density of states, per eV and atom and averaged over about 0.1 eV, is highest (0.39) at +0.20 eV. Within 1.5 eV of the Fermi level it is lowest (0.17) at −1.35 eV."]}, "run_times": {"this_property": ["Our DFT code, r²SCAN single point with density of states (4 atoms, 768 k-points, 4,950-point k-mesh for the density of states): 12 s on 4 vCPUs (AMD EPYC)."]}}